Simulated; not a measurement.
{"formula": "Mg2GaAl", "space_group": "P2_1/m", "property": "orbital make-up of the electronic states", "method": {"name": "r²SCAN, with Löwdin's projections of the states", "program": "our DFT code", "known_error": "In our tests on 61 crystals, our DFT code and VASP agreed within 0.05 eV on a centre and 1 point on a share nine times in ten, but another choice of orbitals often changes a share by 10 to 60% of itself, and typically moves a centre by 0.1 eV, or by 0.3 for an early metal's d and 0.7 for a metal's p."}, "notes": ["Our DFT code projects the states on free atoms' orbitals, made orthogonal by Löwdin's method, and our own script averages over energy, so counts and shares are approximate.", "A shell's centre is the mean energy of the middle 80% of its filled states, over all its element's atoms, and its marks are the means around their 10% and 90% points. Its count includes its share of the bonds, so a formally empty shell has one too.", "Energies are from the Fermi level, and states are counted down to −17 eV. A shell may have gaps between its marks, so its centre is a mean and needn't be a level. Weight in a distant band can pull a mark far out, and the centre too.", "Densities of states are of both spins, and are converged to about 5%, except beside narrow peaks and in dips. Those at the Fermi level are averaged over about 0.1 eV, so beside a steep edge they take in its tail.", "The rest of the states lies in shells that aren't named, such as most elements' outer s, or in no orbital, as between the atoms. Most metals' empty p shells aren't projected on, so their neighbours' counts and shares take in part of that weight."], "caution": "The crystal's structure or ground state is in some doubt; see the notes after the results.", "structure": {"cell": {"a": 5.35, "b": 4.16, "c": 7.675, "beta": 107.23}, "sites": [["Mg", "2e", 0.1911, 0.25, 0.4213], ["Mg", "2e", 0.7321, 0.25, 0.9314], ["Ga", "2e", 0.1536, 0.25, 0.7922], ["Al", "2e", 0.6236, 0.25, 0.2863]], "relaxed_in": "r²SCAN", "starting_structure": "a calculated one from the Alexandria database"}, "values": {"filled_shells": {"Ga 4s": {"electrons_per_atom": 1.4, "centre_eV": -6.54, "lower_mark_eV": -8.9, "upper_mark_eV": -2.3}, "Ga 4p": {"electrons_per_atom": 3.1, "centre_eV": -2.73, "lower_mark_eV": -5.9, "upper_mark_eV": -0.6}, "Al 3p": {"electrons_per_atom": 2.8, "centre_eV": -2.75, "lower_mark_eV": -6.9, "upper_mark_eV": -0.6}}, "states_at_the_fermi_level_per_eV_per_atom": 0.28, "mean_states_per_eV_per_atom_in_ranges_from_the_fermi_level": {"−1.5 to 0 eV": 0.4, "−0.3 to 0 eV": 0.3, "0 to 0.3 eV": 0.27, "0 to 1.5 eV": 0.29}, "shares_at_the_fermi_level_percent": {"Al 3p": 40, "Ga 4p": 38, "Ga 4s": 3, "the rest": 19}, "states_at_the_fermi_level_per_eV_per_atom_of_its_element": {"Ga 4s": 0.032, "Ga 4p": 0.43, "Al 3p": 0.45}}, "ground_state": {"method": "r²SCAN", "program": "our DFT code", "energy_above_hull_meV_per_atom": 63, "magnetic_order": "none"}, "notes_on_the_results": {"notes": ["Within 1.5 eV of the Fermi level the density of states, per eV and atom and averaged over about 0.1 eV, is highest (0.52) at −1.25 eV. Within 1.5 eV of the Fermi level it is lowest (0.23) at +0.45 eV.", "The remaining notes are on the crystal's structure and ground state.", "Started from a learned potential's guess instead, DFT relaxes the crystal into another form, with space group Cmcm and 18.71 Å³ per atom, which is 16 meV per atom lower, and which the energy above the hull doesn't count."]}, "run_times": {"this_property": ["Our DFT code, r²SCAN single point with density of states (8 atoms, 315 k-points, 1,872-point k-mesh for the density of states): 30 s on 16 vCPUs (Intel Xeon)."]}}